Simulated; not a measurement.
{"formula": "Nb2Cr3Mn", "space_group": "R-3m", "property": "orbital make-up of the electronic states", "method": {"name": "r²SCAN, with Löwdin's projections of the states", "program": "our DFT code", "known_error": "In our tests on 61 crystals, our DFT code and VASP agreed within 0.05 eV on a centre and 1 point on a share nine times in ten, but another choice of orbitals often changes a share by 10 to 60% of itself, and typically moves a centre by 0.1 eV, or by 0.3 for an early metal's d and 0.7 for a metal's p."}, "notes": ["Our DFT code projects the states on free atoms' orbitals, made orthogonal by Löwdin's method, and our own script averages over energy, so counts and shares are approximate.", "A shell's centre is the mean energy of the middle 80% of its filled states, over all its element's atoms, and its marks are the means around their 10% and 90% points. Its count includes its share of the bonds, so a formally empty shell has one too.", "Energies are from the Fermi level, and states are counted down to −12 eV, or −17 for Nb 4d and Cr 3d. A shell may have gaps between its marks, so its centre is a mean and needn't be a level. Weight in a distant band can pull a mark far out, and the centre too.", "Densities of states are of both spins, and are converged to about 5%, except beside narrow peaks and in dips. Those at the Fermi level are averaged over about 0.1 eV, so beside a steep edge they take in its tail.", "The rest of the states lies in shells that aren't named, such as most elements' outer s, or in no orbital, as between the atoms. Most metals' empty p shells aren't projected on, so their neighbours' counts and shares take in part of that weight.", "The remaining notes are on the crystal's structure and ground state.", "r²SCAN puts the magnetic metals Cr, Fe and Co too low in energy beside many of their compounds, so one that has been made can seem unstable, most of all where that element is among its competing phases.", "r²SCAN can give a metal moments that are too large, or that the real one lacks, and can choose the wrong order."], "caution": "The crystal's structure or ground state is in some doubt; see the notes after the results.", "values": {"filled_shells": {"Nb 4d": {"electrons_per_atom": 4.2, "centre_eV": -2.21, "lower_mark_eV": -4.1, "upper_mark_eV": -0.7}, "Cr 3d": {"electrons_per_atom": 5.2, "centre_eV": -2.0, "lower_mark_eV": -3.8, "upper_mark_eV": -0.6}, "Mn 3d": {"electrons_per_atom": 5.7, "centre_eV": -2.41, "lower_mark_eV": -3.9, "upper_mark_eV": -0.6}}, "states_at_the_fermi_level_per_eV_per_atom": 0.7, "mean_states_per_eV_per_atom_in_ranges_from_the_fermi_level": {"−1.5 to 0 eV": 1.1, "−0.3 to 0 eV": 0.76, "0 to 0.3 eV": 0.81, "0 to 1.5 eV": 1.08}, "shares_at_the_fermi_level_percent": {"Cr 3d": 45, "Nb 4d": 30, "Mn 3d": 16, "the rest": 9}, "states_at_the_fermi_level_per_eV_per_atom_of_its_element": {"Nb 4d": 0.63, "Cr 3d": 0.63, "Mn 3d": 0.67}}, "structure": {"cell": {"a": 4.854, "c": 12.411}, "sites": [["Nb", "6c", 0, 0, 0.3765], ["Cr", "9d", 0.5, 0, 0.5], ["Mn", "3a", 0, 0, 0]], "relaxed_in": "r²SCAN", "starting_structure": "a calculated one from the Alexandria database"}, "ground_state": {"method": "r²SCAN", "program": "our DFT code", "energy_above_hull_meV_per_atom": 133, "magnetic_order": "ferrimagnetic", "kind_of_order_is_decided_in_this_method": false}, "notes_on_the_results": {"notes": ["Within 1.5 eV of the Fermi level the density of states, per eV and atom and averaged over about 0.1 eV, is highest (1.81) at the lower end of that range. Within 1.5 eV of the Fermi level it is lowest (0.70) at the Fermi level.", "The remaining notes are on the crystal's structure and ground state.", "The magnetic order is undecided, since the lowest states are too close to rank with confidence.", "In its magnetic order, a distortion strains the crystal by up to 2.9%, which is averaged out in the structure that is given."]}, "run_times": {"this_property": ["Our DFT code, r²SCAN single point with density of states (6 atoms, 9×9×9 k-mesh, 16×16×16 k-mesh for the density of states, spin-polarised): 75 s on 16 vCPUs (AMD EPYC)."]}}